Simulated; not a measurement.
{"formula": "BiIn2TaO8", "space_group": "Cmmm", "property": "spin–orbit splittings at the band edges", "method": {"name": "r²SCAN with spin–orbit coupling", "program": "dft", "known_error": "In our tests on 11 semiconductors with no atom heavier than tellurium, r²SCAN's split-off energies were typically 5% under the measured ones (in Carrier and Wei, arXiv:cond-mat/0403409), while its gaps are usually too narrow, and its spin splittings have had only one test against measurement (Sakano et al., arXiv:1205.3005)."}, "notes": ["The bands, and so the gap, were made self-consistent with spin–orbit coupling, with no atom moved.", "The crystal has an inversion, which with time reversal keeps every level twofold, so no band's spins are split.", "The remaining notes are on the crystal's structure and ground state.", "The gap of an oxide of Zn, Cd, In or tetravalent Sn in r²SCAN is often half the real one."], "values": {"r²SCAN_gap_without_the_coupling_eV": 0.66, "r²SCAN_gap_with_the_coupling_eV": 0.7, "valence_top_at": "Γ", "conduction_bottom_at": "Γ", "valence_spin_splitting_meV": 0, "valence_spin_splitting_coefficient_α_eV_Å": 0, "conduction_spin_splitting_meV": 0, "conduction_spin_splitting_coefficient_α_eV_Å": 0}, "structure": {"cell": {"a": 6.755, "b": 6.977, "c": 6.535}, "sites": [["Bi", "2a", 0, 0, 0], ["In", "4l", 0, 0.5, 0.2572], ["Ta", "2d", 0, 0, 0.5], ["O", "4g", 0.3023, 0, 0], ["O", "4h", 0.2902, 0, 0.5], ["O", "8n", 0, 0.1867, 0.2633]], "relaxed_in": "r²SCAN", "starting_structure": "a calculated one from the Alexandria database"}, "ground_state": {"method": "r²SCAN", "program": "dft", "energy_above_hull_meV_per_atom": 69, "magnetic_order": "none"}, "notes_on_the_results": {"notes": ["Without the coupling, neither edge is a threefold level that lies clear of the other bands, so no split-off energy is given."]}, "run_times": {"this_property": ["r²SCAN+SOC single point with band energies (12 atoms, 96 k-points, with a search for the band edges over many further k-points): 11 s on 16 vCPUs (AMD EPYC)."]}}